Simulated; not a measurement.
{"formula": "LaPdPt4", "space_group": "P-6m2", "property": "optical response and colour of a metal", "method": {"name": "r²SCAN", "program": "dft", "known_error": "In our tests on 21 metals, its reflectance near 633 nm missed the measured one by 4 percentage points in the median, but by 19 to 28 in copper, TiN and AuAl₂, and in an earlier test by 38 in VN."}, "notes": ["The spectrum is that of independent particles, without local fields or spin–orbit coupling. The free electrons' damping isn't calculated, but taken as 0.1 eV. The transitions between bands are smeared by 0.1 eV, and their lifetimes, which would smooth peaks and dips, are left out.", "A reflectance is a flat surface's at normal incidence, and the colour is that of its mirror reflection in daylight. They and ε are means over polarisations. The film is free-standing and has that mean ε, and the sunlight is AM1.5G. The sphere is far smaller than the wavelength, and a value for a range is a mean over photon energy.", "r²SCAN misplaces the f levels of La, so the transitions from or to them are unreliable.", "The lowest plasmon is taken as the first energy at which ε₁ rises through zero with an ε₂ under 2, or under 5 if that zero is sharp."], "values": {"unscreened_plasma_energy_of_free_electrons_eV": 4.55, "least_unscreened_plasma_energy_over_polarisations_eV": 4.09, "polarisation_of_plasmon_and_onset": "along c", "lowest_plasmon_eV": null, "interband_onset_eV": null, "reflectance_percent": {"450 nm": 58, "550 nm": 62, "633 nm": 63, "650 nm": 63}, "permittivity_at_633_nm": {"ε1": -7.6, "ε2": 26}, "interband_ε2": {"0.5 eV": 64, "0.75 eV": 32, "1 eV": 39, "1.25 eV": 39, "1.5 eV": 34, "2 eV": 25, "3 eV": 14, "5 eV": 7.8}, "plasmonic_quality_−ε1/ε2_at_633_nm": 0.29, "colour_CIELAB": {"L*": 83, "a*": -1, "b*": 3, "C*": 3}, "sunlight_absorbed_by_an_opaque_piece_percent": 36, "daylight_through_a_10_nm_film_percent": 20, "width_of_hyperbolic_range_eV": 0.0, "absorption_of_a_small_sphere_in_water_um2_per_um3": {"400 to 700 nm": 14, "700 to 1350 nm": 4.1}, "mean_interband_ε2_from_800_to_2500_nm": 38}, "structure": {"cell": {"a": 5.393, "c": 4.427}, "sites": [["La", "1a", 0, 0, 0], ["Pd", "1c", "1/3", "2/3", 0], ["Pt", "1e", "2/3", "1/3", 0], ["Pt", "3k", 0.4996, 0.5004, 0.5]], "relaxed_in": "r²SCAN", "starting_structure": "a guess, made by putting other elements into another crystal's structure, and relaxing or resizing it with learned potentials"}, "ground_state": {"method": "r²SCAN", "program": "dft", "energy_above_hull_meV_per_atom": 0, "magnetic_order": "none"}, "notes_on_the_results": {"notes": ["The free electrons' plasma energy is 4.55 eV (4.1 across c and 5.4 along c). The plasmon is given for light polarised along c, where the crystal conducts best. That polarisation's ε₁ first rises through zero at 0.99 eV, but with an ε₂ of 35 that is too damped to count as a plasmon. That polarisation has no plasmon up to 24 eV.", "Up to 8 eV, the mean ε₂ of the transitions between bands has a local peak of 45 at 1.1 eV. For light polarised along c, the ε₂ of the transitions between bands is already over 1 at 0.3 eV, the lowest energy that is looked at, so no onset is given.", "At 633 nm, by axis, ε is −0.84 + 24i across c and −21 + 29i along c. Depending on the polarisation, it reflects 58% across c and 74% along c, a contrast of 17 points by the unrounded values.", "The absorption of a small sphere of it in water has no strong, clear peak between 0.5 and 5 eV, but rises to 67 μm² per μm³ by 5 eV. The sphere's plasmon needs ε₁ near −3.5 and a small ε₂.", "From 6.72 eV to 7.17 eV, ε₁ is negative for one polarisation and positive for another, and that is the widest of several such stretches. But to count as hyperbolic it has to be larger in size than ε₂ in both, and no such range is 0.05 eV wide. Within that stretch it comes nearest at 6.96 eV, where ε is −0.84 + 3.9i across c and 0.73 + 3.6i along c."]}, "run_times": {"this_property": ["r²SCAN single point with independent-particle optics (6 atoms, 640 k-points, 70 empty bands, k·p interpolation between the k-points): 21 min on 4 vCPUs (AMD EPYC)."]}}